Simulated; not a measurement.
{"formula": "SrPtO3", "space_group": "P6_3mc", "property": "Bader charges", "method": {"name": "r²SCAN, with Bader's analysis of the density", "program": "our DFT code", "known_error": "In our tests on over 100 crystals, our DFT code's and VASP's mean charges of an element differed by 0.01 e in the median, and by about 0.3 e at most, in perchlorates, where our DFT code's match a calculation with all the electrons."}, "notes": ["A Bader charge is not an oxidation state: in a salt it's usually smaller, and in an alloy it also counts how the atoms share the space.", "Our own script averages the atoms' charges, and gives any maximum of the density on a bond between two like atoms of a non-metal or metalloid to those atoms.", "The values leave out spin–orbit coupling.", "The remaining notes are on the crystal's structure and ground state.", "In our tests on compounds of Rh, Ir, Pd, Pt or Au with oxygen or a halogen, the gap in r²SCAN was typically 30 to 50% narrower than HSE06's, which may itself be too wide.", "With spin–orbit coupling a gap in r²SCAN is usually too narrow, so it needn't be nearer the real one than the gap without."], "structure": {"cell": {"a": 5.498, "c": 5.543}, "sites": [["Sr", "2b", "1/3", "2/3", 0], ["Pt", "2a", 0, 0, 0.0983], ["O", "6c", 0.1552, 0.8448, 0.346]], "relaxed_in": "r²SCAN", "starting_structure": "a calculated one from the Alexandria database"}, "values": {"mean_charges_e": {"Sr": 1.68, "Pt": 1.44, "O": -1.04}, "mean_basin_volumes_Å3": {"Sr": 18.1, "Pt": 13.2, "O": 13.8}}, "ground_state": {"method": "r²SCAN", "program": "our DFT code", "energy_above_hull_meV_per_atom": 67, "magnetic_order": "none"}, "notes_on_the_results": {"notes": ["The remaining notes are on the crystal's structure and ground state.", "The crystal lies 67 meV per atom above another structure of this formula, one built by analogy with a form of CaPtO₃, in space group Cmcm."]}, "run_times": {"this_property": ["Our DFT code, r²SCAN single point with Bader charges (10 atoms, 7×7×7 k-mesh): 16 s on 4 vCPUs (AMD EPYC)."]}}